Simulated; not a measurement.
{"formula": "Tl2AgCuSe4", "space_group": "I-4", "property": "Bader charges", "method": {"name": "r²SCAN+rVV10, with Bader's analysis of the density", "program": "our DFT code", "known_error": "In our tests on over 100 crystals, our DFT code's and VASP's mean charges of an element differed by 0.01 e in the median, and by about 0.3 e at most, in perchlorates, where our DFT code's match a calculation with all the electrons."}, "notes": ["A Bader charge is not an oxidation state: in a salt it's usually smaller, and in an alloy it also counts how the atoms share the space.", "Our own script averages the atoms' charges, and gives any maximum of the density on a bond between two like atoms of a non-metal or metalloid to those atoms.", "Electrons between the atoms, as in an electride, count as an atom's unless the density has a maximum there.", "The values leave out spin–orbit coupling.", "The remaining notes are on the crystal's structure and ground state.", "r²SCAN+rVV10 puts Cu's and Ag's filled d levels too high, so such a compound's gap is typically 0.6 to 1.1 eV too narrow, and can close."], "values": {"mean_charges_e": {"Tl": 0.72, "Ag": 0.3, "Cu": 0.45, "Se": -0.55}, "mean_basin_volumes_Å3": {"Tl": 26.8, "Ag": 23.6, "Cu": 15.3, "Se": 30.7}}, "structure": {"cell": {"a": 5.957, "c": 12.136}, "sites": [["Tl", "2a", 0, 0, 0], ["Tl", "2c", 0, 0.5, 0.25], ["Ag", "2b", 0, 0, 0.5], ["Cu", "2d", 0, 0.5, 0.75], ["Se", "8g", 0.2219, 0.267, 0.6322]], "relaxed_in": "r²SCAN+rVV10", "starting_structure": "a calculated one from the Open Quantum Materials Database"}, "ground_state": {"method": "r²SCAN+rVV10", "program": "our DFT code", "energy_above_hull_meV_per_atom": 20, "magnetic_order": "none"}, "run_times": {"this_property": ["Our DFT code, r²SCAN+rVV10 single point with Bader charges (8 atoms, 432 k-points): 28 s on 16 vCPUs (Intel Xeon)."]}}